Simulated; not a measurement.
{"formula": "Pt4SnSi", "space_group": "R-3m", "property": "electric field gradients and quadrupole couplings", "method": {"name": "r²SCAN", "program": "dft", "known_error": "These runs use's own PAW data, which differ from the ground state's."}, "notes": ["The gradients are for atoms at rest. Vzz is the tensor's principal value of largest size. A site's number counts its element's sites in the structure's order.", "Spin–orbit coupling is left out, which can move the gradients at and beside Pt and Sn. In our tests it moved some heavy elements' by next to nothing, and Bi's in Bi₂Se₃ by over half."], "caution": "Some of these results are doubtful; see the notes after them.", "values": {"sites": {"Pt1": {"Vzz_1e21_V_per_m2": -0.48, "asymmetry": 0.0, "Vzz_axis": "along c"}, "Pt2": {"Vzz_1e21_V_per_m2": 5.22, "asymmetry": 0.0, "Vzz_axis": "along c (towards a neighbouring Si)"}, "Sn": {"Vzz_1e21_V_per_m2": 19.9, "asymmetry": 0.0}, "Si": {"Vzz_1e21_V_per_m2": -1.74, "asymmetry": 0.0}}}, "structure": {"cell": {"a": 4.062, "c": 21.55}, "sites": [["Pt", "6c", 0, 0, 0.2035], ["Pt", "6c", 0, 0, 0.39], ["Sn", "3a", 0, 0, 0], ["Si", "3b", 0, 0, 0.5]], "relaxed_in": "r²SCAN", "starting_structure": "a calculated one from the Alexandria database"}, "ground_state": {"method": "r²SCAN", "program": "dft", "energy_above_hull_meV_per_atom": 68, "magnetic_order": "none"}, "notes_on_the_results": {"notes": ["At Pt1, a coarser mesh of k-points changes the gradient by 8%.", "By Löwdin's projections in the DFT code, Pt1's d orbitals hold 9.02 electrons, and dxy + dx²−y² − (dxz + dyz)/2 − dz² is −0.13, with z along the axis of Vzz; Pt2's d orbitals hold 9.09 electrons, and dxy + dx²−y² − (dxz + dyz)/2 − dz² is +0.07, with z along the axis of Vzz. These counts move charge from anions to cations, so they compare only between sites with like neighbours, and to about 0.03 electron. A positive imbalance makes Vzz more positive, but uneven p orbitals, which aren't counted, often outweigh it.", "The gradient at Pt1 and Pt2 is what is left of large parts that cancel.", "At Sn and Si, a coarser mesh of k-points may change the gradient by up to a quarter, or by 0.04 × 10²¹ V/m² where it is small.", "We haven't compared a gradient at Pt1 and Pt2 with measurement, so the known error doesn't cover it.", "The remaining notes are on the crystal's structure and ground state.", "The crystal's relaxation began in space group C2/c with 12 atoms in the primitive cell, and ended within 0.03 Å of the higher symmetry of space group R-3m."]}, "run_times": {"this_property": ["r²SCAN single point with electric field gradients (6 atoms, 4,000 k-points): 73 s on 4 vCPUs (Intel Xeon).", "r²SCAN single point with electric field gradients on a coarser k-mesh as a check (6 atoms, 2,048 k-points): 19 s on 4 vCPUs (Intel Xeon).", "r²SCAN single point (6 atoms, 864 k-points): 25 s on 4 vCPUs (Intel Xeon).", "Together these used 7.8 vCPU-minutes."]}}